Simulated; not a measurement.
{"formula": "InNb6S8", "space_group": "P-3", "property": "optical response and colour of a metal", "method": {"name": "r²SCAN", "program": "dft", "known_error": "In our tests on 21 metals, its reflectance near 633 nm missed the measured one by 4 percentage points in the median, but by 19 to 28 in copper, TiN and AuAl₂, and in an earlier test by 38 in VN."}, "notes": ["The spectrum is that of independent particles, without local fields or spin–orbit coupling. The free electrons' damping isn't calculated, but taken as 0.1 eV. The transitions between bands are smeared by 0.1 eV, and their lifetimes, which would smooth peaks and dips, are left out.", "A reflectance is a flat surface's at normal incidence, and the colour is that of its mirror reflection in daylight. They and ε are means over polarisations. The film is free-standing and has that mean ε, and the sunlight is AM1.5G. The sphere is far smaller than the wavelength, and a value for a range is a mean over photon energy. The dip is the lowest clear local minimum from 390 to 750 nm, and its place is only rough.", "The lowest plasmon is taken as the first energy at which ε₁ rises through zero with an ε₂ under 2, or under 5 if that zero is sharp. The strongest peak of energy loss can lie far higher."], "caution": "Some of these results are doubtful; see the notes after them.", "values": {"unscreened_plasma_energy_of_free_electrons_eV": 2.56, "least_unscreened_plasma_energy_over_polarisations_eV": 0.55, "polarisation_of_plasmon_and_onset": "along c", "lowest_plasmon_eV": 0.97, "interband_onset_eV": null, "width_of_clear_window_above_plasmon_eV": 0.0, "reflectance_percent": {"450 nm": 41, "550 nm": 46, "633 nm": 43, "650 nm": 44}, "permittivity_at_633_nm": {"ε1": 12, "ε2": 13}, "dip_in_reflectance": {"wavelength_nm": 620, "reflectance_percent": 43}, "interband_ε2": {"0.5 eV": 2.1, "0.75 eV": 2.6, "1 eV": 3.8, "1.25 eV": 11, "1.5 eV": 18, "2 eV": 13, "3 eV": 10, "5 eV": 11}, "colour_CIELAB": {"L*": 73, "a*": -5, "b*": 4, "C*": 7}, "sunlight_absorbed_by_an_opaque_piece_percent": 55, "daylight_through_a_10_nm_film_percent": 26, "width_of_hyperbolic_range_eV": 0.55, "absorption_of_a_small_sphere_in_water_um2_per_um3": {"400 to 700 nm": 13, "700 to 1350 nm": 3.7}, "mean_interband_ε2_from_800_to_2500_nm": 7.3}, "structure": {"cell": {"a": 9.716, "c": 3.366}, "sites": [["In", "1a", 0, 0, 0], ["Nb", "6g", 0.1093, 0.4857, 0.2493], ["S", "2d", "1/3", "2/3", 0.7495], ["S", "6g", 0.0587, 0.713, 0.2515]], "relaxed_in": "r²SCAN", "starting_structure": "a guess, made by putting other elements into another crystal's structure, and relaxing or resizing it with learned potentials"}, "ground_state": {"method": "r²SCAN", "program": "dft", "energy_above_hull_meV_per_atom": 0, "magnetic_order": "none"}, "notes_on_the_results": {"notes": ["The free electrons' plasma energy is 2.56 eV (0.5 across c and 4.4 along c). The plasmon is given for light polarised along c, where the crystal conducts best. With the transitions between bands, the lowest plasmon lies at 0.97 eV, where that polarisation's ε₁ rises through zero and ε₂, with the free electrons' part, is 4.7. With such a loss a zero counts only if its width is under a fifth of its energy, and this one's width is 0.17 eV, which depends on the assumed damping. By axis, the lowest plasmons are: none under 8 eV across c and 0.97 eV along c.", "Up to 8 eV, the mean ε₂ of the transitions between bands has local peaks of 18 at 1.5 eV, 19 at 2.3 eV and 12 at 5.2 eV. For light polarised along c, the ε₂ of the transitions between bands is already over 1 at 0.3 eV, the lowest energy that is looked at, so no onset is given. It is over 1 at the plasmon, so no clear window, in which it would stay under 1, opens there.", "At 633 nm, depending on the polarisation, it reflects 44% across c and 40% along c, a contrast of 4 points.", "The absorption of a small sphere of it in water has no strong, clear peak between 0.5 and 5 eV, but rises to 33 μm² per μm³ by 5 eV. The sphere's plasmon needs ε₁ near −3.5 and a small ε₂.", "From 0.31 eV to 0.86 eV the crystal is hyperbolic: ε₁ is negative for one polarisation and positive for another, and in both larger in size than ε₂. The loss matters least at 0.46 eV, where ε is 15 + 2.8i across c and −66 + 21i along c. Its lower end is set by the positive ε₁, and just beyond it ε is 11 + 11i across c. Its upper end is set by the negative ε₁, and just beyond it ε is −5.8 + 6.2i along c.", "Its free electrons move almost only along one direction. Such a metal often opens a gap by a Peierls distortion, which needs a larger cell or less symmetry than the relaxation allows.", "The remaining notes are on the crystal's structure and ground state.", "The crystal's relaxation began in space group P3 with 15 atoms in the primitive cell, and ended within 0.03 Å of the higher symmetry of space group P-3."]}, "run_times": {"this_property": ["r²SCAN single point with independent-particle optics (15 atoms, 325 k-points, 182 bands, k·p interpolation between the k-points): 69 s on 16 vCPUs (AMD EPYC)."]}}